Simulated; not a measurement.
{"formula": "K2In3Br8", "space_group": "C2/m", "property": "relaxed structure and formation energy", "method": {"name": "r²SCAN+rVV10", "program": "dft"}, "notes": ["A learned potential took the relaxation's first steps, and DFT finished it. No distortion of lower symmetry was looked for, except any that an order of spins or orbitals brings, so the crystal may be unstable against one.", "The hull is built from a list of measured and predicted phases of these elements, in the same method. Most of those were relaxed by a learned potential and then loosely by DFT, which in a few left the potential's cell as it was.", "The states at the Fermi level are averaged over about 0.1 eV.", "A label such as In1 counts that element's sites, in the structure's order.", "The formation energy is relative to bcc K, fcc In and solid Br₂.", "Our list of phases has no other structure of this formula, so none was compared."], "caution": "Some of these results are doubtful; see the notes after them.", "structure": {"cell": {"a": 13.147, "b": 7.393, "c": 8.678, "beta": 93.58}, "sites": [["K", "4i", 0.3054, 0, 0.8913], ["In", "2a", 0, 0, 0], ["In", "4h", 0, 0.2088, 0.5], ["Br", "4i", 0.1592, 0, 0.2017], ["Br", "4i", 0.3661, 0, 0.5433], ["Br", "8j", 0.0885, 0.2526, 0.8284]], "relaxed_in": "r²SCAN+rVV10", "before_relaxation": {"source": "a calculated one from the Alexandria database", "space_group": "C2/m", "cell": {"a": 13.948, "b": 7.609, "c": 8.735, "beta": 93.86}, "sites": [["K", "4i", 0.2972, 0, 0.8937], ["In", "2a", 0, 0, 0], ["In", "4h", 0, 0.2109, 0.5], ["Br", "4i", 0.152, 0, 0.2042], ["Br", "4i", 0.3751, 0, 0.5502], ["Br", "8j", 0.0889, 0.2482, 0.8316]]}}, "values": {"formation_energy_eV_per_atom": -1.215, "energy_above_hull_meV_per_atom": 61, "cohesive_energy_eV_per_atom": 2.88, "band_gap_eV": 0.0, "states_at_fermi_level_per_eV_per_atom": 0.18, "unenhanced_sommerfeld_coefficient_mJ_per_K2_per_mol_of_atoms": 0.43, "density_g_per_cm3": 4.19, "volume_Å3_per_atom": 32.38, "magnetic_order": "none", "dimensions_of_bonding": 3, "is_polar": false, "nearest_neighbours_Å": {"In–Br": 2.64, "K–Br": 3.17}, "neighbours": {"K": "8 Br at 3.17 to 3.82 Å [2 more Br at 4.21 Å]", "In1": "6 Br (2 at 2.64 and 4 at 2.70 Å) [InBr₆ octahedron]", "In2": "4 Br (2 at 2.82 and 2 at 3.03 Å) and 1 In at 3.09 Å [InBr₄, all to one side, with angles of 80, 81, 90 and 168°]", "Br1": "1 In at 2.64 Å and 3 K (1 at 3.40 and 2 at 3.82 Å)", "Br2": "2 In at 2.82 Å (100° apart) and 1 K at 3.17 Å", "Br3": "2 In at 2.70 and 3.03 Å and 2 K at 3.28 and 3.42 Å"}, "lowest_mixture_of_other_formulas": [{"formula": "KInBr3", "space_group": "P-3", "share_of_atoms": 0.769, "formation_energy_eV_per_atom": -1.383, "structure_is_from": "the Materials Project"}, {"formula": "InBr3", "space_group": "C2/m", "share_of_atoms": 0.128, "formation_energy_eV_per_atom": -1.007, "structure_is_from": "the Materials Project"}, {"formula": "In7Br9", "space_group": "Pa-3", "share_of_atoms": 0.103, "formation_energy_eV_per_atom": -0.812, "structure_is_from": "the Materials Project"}], "energy_above_that_mixture_meV_per_atom": 61}, "notes_on_the_results": {"notes": ["Through its 6 Br, In1 shares corners with 4 In (In–Br–In 107°). Through its 4 Br, In2 shares an edge with 1 In, and corners with 2 In (In–Br–In 107°). That count leaves out K.", "No moments survive from a start with parallel spins.", "In our runs, under 1% of the halogen-rich crystals that began from a measured structure were metals without moments. So the real crystal may distort, split its valences or take moments, and have a gap, though HSE06 seldom opened one in such a metal's own structure."], "on_the_method": {"known_error": "On compounds with a large volume per atom in our tests, it missed measured formation enthalpies by 0.06 eV per atom and volumes by 1.7% on average. Its competing phases and elements may have used any of our builds. Put on one zero, their energies agreed within 0.13 meV per atom in nine of ten, but about one magnetic run in fifty ended in another state."}}, "run_times": {"relaxation_and_ground_state": ["The learned potential PET-MAD, first guess at the structure, which DFT may not use (13 atoms): 17 s on 4 vCPUs (AMD EPYC).", "r²SCAN+rVV10 single point, 2 runs (13 atoms): 12 s (48 k-points, light settings) and 24 s (30 k-points, spin-polarised) on 4 vCPUs (Intel Xeon).", "r²SCAN+rVV10 single point, 2 runs (13 atoms): 7 s (48 k-points, spin-polarised, light settings) and 20 s (240 k-points) on 16 vCPUs (Intel Xeon).", "r²SCAN+rVV10 relaxation (13 atoms, 90 k-points, 7 steps): 24 s on 16 vCPUs (Intel Xeon).", "r²SCAN+rVV10 single point with band energies (13 atoms, 120 k-points, bands at 185 k-points): 28 s on 16 vCPUs (Intel Xeon).", "Together these used 25 vCPU-minutes."]}}